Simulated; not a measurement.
{"formula": "C4H14F6N8S2Si", "space_group": "P-1", "property": "refractive index and optical absorption", "method": {"name": "r²SCAN+rVV10 by independent particles, moved to HSE06's gap, without excitons, local fields, phonons or spin–orbit coupling", "program": "dft", "known_error": "In our tests on three crystals of molecules or rare-gas atoms the refractive index was 6 to 9% too high, partly because their relaxed cells are denser than the measured ones."}, "notes": ["Local fields, which are strong in a molecule or a molecular ion, would lower the index most along its bonds, and can halve the birefringence.", "The onsets rest on HSE06's gap, which is too narrow in such crystals, and leave out excitons, which lower a real edge and so take back much of that error, or reverse it. In our two tests, that gap lay 0.3 and 0.4 eV above the measured edge of absorption.", "Coordinates of k are in the reciprocal axes of the conventional cell.", "The remaining notes are on the crystal's structure and ground state.", "In a crystal of molecules, the gap in r²SCAN+rVV10 was typically 35 to 45% narrower than by G₀W₀ in our tests."], "structure": {"cell": {"a": 6.341, "b": 7.251, "c": 7.852, "alpha": 84.44, "beta": 83.69, "gamma": 67.62}, "sites": [["Si", "1a", 0, 0, 0], ["C", "2i", 0.3347, 0.3794, 0.8156], ["C", "2i", 0.4868, 0.77, 0.4613], ["N", "2i", 0.1662, 0.5323, 0.7524], ["N", "2i", 0.2907, 0.9094, 0.5184], ["N", "2i", 0.3632, 0.3566, 0.9816], ["N", "2i", 0.4876, 0.2361, 0.7149], ["H", "2i", 0.0687, 0.6448, 0.8277], ["H", "2i", 0.1513, 0.5422, 0.6233], ["H", "2i", 0.1873, 1.01, 0.4353], ["H", "2i", 0.2657, 0.9342, 0.6455], ["H", "2i", 0.2689, 0.4709, 0.0557], ["H", "2i", 0.3806, 0.8676, 0.2223], ["H", "2i", 0.4981, 0.2443, 0.0321], ["S", "2i", 0.321, 0.3758, 0.4036], ["F", "2i", 0.0919, 0.7569, 0.068], ["F", "2i", 0.1058, 0.0517, 0.1732], ["F", "2i", 0.2547, 0.9588, 0.8848]], "relaxed_in": "r²SCAN+rVV10", "starting_structure": "a measured one from the Crystallography Open Database"}, "values": {"refractive_index_at_long_wavelengths": 1.69, "electronic_permittivity": 2.84, "refractive_index_at_589_nm": 1.72, "refractive_index_at_589_nm_by_polarisation": {"at 30° from b": 1.51, "at 39° from c": 1.76, "at 51° from c": 1.88}, "birefringence_at_long_wavelengths": 0.327, "birefringence_at_589_nm": 0.368, "abbe_number": 26, "onset_of_direct_absorption_at_1_per_μm_eV": 4.33, "onset_above_band_gap_eV": 0.0, "onset_of_direct_absorption_at_10_per_μm_eV": 4.5, "direct_absorption_at_589_nm_per_μm": 0, "efficiency_of_an_ideal_solar_cell_0.5_μm_thick_by_direct_absorption_percent": 0.0}, "ground_state": {"method": "r²SCAN+rVV10", "program": "dft", "energy_above_hull_meV_per_atom": 40, "magnetic_order": "none"}, "notes_on_the_results": {"notes": ["Every transition is moved up by 0.81 eV, which makes the least direct gap 4.33 eV, as in HSE06. That is also its band gap.", "The transition across r²SCAN+rVV10's least direct gap, at a point near k = (0.36, 0.31, 0.5), is weak: its Kane energy 2|p|²/m is 0.41 eV, as a mean over polarisations. The first transition at that point whose mean Kane energy is 1 eV or more lies 0.97 eV higher.", "Some polarisation reaches 1 per μm at 4.33 eV, and at 4.63 eV all of them do, a spread of 0.29 eV. The first polarisation lies at 49° from a and the last at 28° from b, 85° apart.", "Up to 11 eV, the mean ε₂, smoothed by 0.1 eV, has 5 peaks, of which the lowest in energy and the most prominent are 1.9 at 4.8 eV, 1.7 at 5.4 eV, 3.9 at 6.3 eV and 2.4 at 7.9 eV."]}, "run_times": {"this_property": ["HSE06 single point with band energies (35 atoms, 3×3×3 k-mesh, bands at 9 k-points): 18 s on 16 vCPUs (AMD EPYC).", "r²SCAN+rVV10 single point with independent-particle optics (35 atoms, 60 k-points, 147 bands, k·p interpolation between the k-points): 29 s on 16 vCPUs (AMD EPYC).", "r²SCAN+rVV10 single point with independent-particle optics (35 atoms, 60 k-points, 1 k-point for the optics, 53 empty bands): 21 s on 16 vCPUs (AMD EPYC).", "Together these used 18 vCPU-minutes."]}}